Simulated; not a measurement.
{"material": "amorphous SiO₂/largely crystalline HfO₂ with an oxide layer of 50% Be and 50% In", "family": "dipole layers between amorphous silica and largely crystalline hafnia", "design": {"dopant": "Be", "codopant": "In", "share": 50}, "added_cations_1e14_per_cm2": {"Be": 3.63, "In": 3.63}, "method": "Learned potentials made this structure. NEP89 quenched the two films, and PET-MAD relaxed them, and then, with every mass set to 25 u, melted the middle of the stack at 5000 K, held it at 3200 K for 4.5 ps, cooled it to 1400 K in 9 ps and then to 100 K, and relaxed it. r²SCAN at 500 eV (PAW, Γ point, dipole correction) then relaxed it for up to 12 steps, towards 0.12 eV/Å. Atoms tagged 0 stayed where the potentials put them, and those tagged 2 moved as one body. The undoped stacks' and crystalline oxides' values were calculated beforehand in the DFT code, with the same PAW files. A threshold shift is the vacuum step of a blank, which is the same stack with a layer of HfO₂, less this stack's.", "check_against_measurements": "This method missed its check: for six elements, differences between mean shifts were 0.32 V off, where 0.25 was allowed and predicting no change gives 0.44. That supports a large change's direction, and not its size. The other quantities are unchecked. No measured shift was compared for Be. No measured shift was compared for In.", "limits": "There is no silicon channel, gate metal or fixed charge, and the layer was put at the interface by hand. The potentials have no explicit long-range electrostatics. PET-MAD's energies favour large dipoles more than r²SCAN's do, so it probably exaggerates differences between layers. The slab's free faces can set its gap. The melt's height is fixed by an assumed volume for each oxide, which the added thickness mostly repeats.", "note": "This is one small glass. Its step scatters from glass to glass by 0.6 to 1.2 V, depending on the layer, so only the mean of many is a prediction. A state's shares are as the DFT code divides it among the atoms, and another division would give other shares.", "zero_of_the_shifts": "The blank only adds HfO₂ to HfO₂, which should shift nothing, yet its vacuum step lies 0.26 ± 0.05 V from that of the stack with no layer, for an unknown cause. So the zero of these shifts is unsure by about that much, and those from the blank were mostly more negative than the measured ones. This layer's mean shift is negative from the blank and positive from the stack with no layer, so the calculation doesn't show which way it moves a threshold.", "threshold_shift_of_all_cells_V": {"mean": -0.078, "standard_error": 0.077, "cells": 125, "mean_from_the_stack_with_no_layer": 0.182}, "r2SCAN": {"vacuum_step_hafnia_less_silica_eV": -1.464, "slab_gap_eV": 3.178, "highest_filled_state_shares": {"Si": 0.0, "O": 0.94, "Hf": 0.05, "In": 0.0, "Be": 0.0}, "lowest_empty_state_shares": {"Si": 0.06, "O": 0.52, "Hf": 0.01, "In": 0.41, "Be": 0.01}, "threshold_shift_V": -0.558, "largest_force_left_eV_per_angstrom": 0.087, "dopants": {"Be": {"effective_coordination_number": 3.08, "oxygen_bond_angstrom": 1.587, "share_of_its_oxygens_on_Si": 0.42, "share_of_its_oxygens_on_Hf": 0.67}, "In": {"effective_coordination_number": 4.38, "oxygen_bond_angstrom": 2.117, "share_of_its_oxygens_on_Si": 0.61, "share_of_its_oxygens_on_Hf": 0.56}}, "Si_O_Si_bridges": 39, "oxygens_on_one_Si": 18, "O_O_bonds": 0}, "structure_from_the_learned_potentials": {"cell_angstrom": [10.5, 10.5, 28.0], "elements": "Si O Si O Si O Si Si O O O Si O Si O O O Si O O O O Si O Si O O O O Si O O O O O O Si Si Si Si Si O O O O O Si O O O O O O O O O Si O O O Si Si O O O Si O Si O O Si Si O O Hf Hf O O Hf O Hf O O O O Hf Hf O Hf O Hf O O Hf O O O O O Hf O Hf O O O O Hf O O O O Hf O O Hf O O Hf Hf O O Hf O Hf Hf O Hf O O O Hf O O O Hf O O O O O O Hf Hf O In Be Be O Be Be In O O In O O O O O O In O", "tags": "010100001111110111111101100110010010111010000111100000100001010011010010121221122121122112221112211121211111221211112211122212121221221222121222111111111111111111", "positions_angstrom": [[3.743, 9.258, 7.115], [2.639, 3.282, 9.932], [0.996, 9.025, 6.273], [5.05, 3.257, 11.038], [5.669, 6.847, 7.281], [3.729, 0.395, 7.328], [1.188, 6.043, 5.954], [9.689, 3.949, 5.722], [8.731, 5.504, 15.48], [3.956, 5.05, 13.488], [7.812, 2.288, 12.097], [8.603, 0.333, 8.855], [1.122, 7.481, 9.998], [1.35, 3.903, 10.685], [6.398, 7.084, 8.706], [8.146, 4.958, 11.991], [5.08, 1.32, 13.73], [8.065, 3.643, 12.969], [0.198, 4.422, 9.669], [8.368, 9.106, 8.617], [9.422, 3.291, 13.749], [0.7, 2.901, 11.726], [3.985, 4.706, 6.075], [7.323, 7.245, 13.044], [4.056, 9.577, 15.845], [5.349, 4.508, 5.149], [6.988, 3.467, 6.983], [8.737, 0.41, 10.474], [0.492, 9.388, 16.45], [10.188, 5.199, 8.388], [9.614, 4.097, 7.35], [4.38, 9.139, 11.42], [8.946, 6.193, 8.672], [3.477, 3.138, 6.314], [1.676, 5.326, 11.484], [4.702, 2.614, 8.395], [3.475, 0.852, 13.799], [8.353, 6.575, 11.978], [4.13, 2.567, 9.926], [4.295, 1.884, 7.011], [8.412, 0.75, 12.046], [2.595, 9.152, 5.965], [4.532, 5.652, 7.325], [8.241, 4.316, 5.017], [0.747, 9.041, 7.884], [4.08, 0.951, 10.13], [1.03, 6.854, 11.496], [7.829, 7.503, 10.674], [9.953, 6.819, 11.97], [8.18, 1.117, 5.979], [0.695, 7.567, 5.606], [9.844, 1.242, 7.988], [0.072, 10.287, 5.785], [0.232, 5.026, 5.136], [1.974, 9.871, 10.309], [2.716, 5.594, 5.55], [6.854, 4.629, 5.832], [5.634, 1.477, 6.198], [7.288, 1.22, 8.39], [7.061, 10.415, 12.625], [9.772, 1.103, 6.337], [9.505, 6.932, 15.674], [5.046, 8.304, 6.778], [3.22, 8.6, 8.508], [6.847, 3.86, 14.058], [7.976, 7.51, 9.029], [6.85, 6.189, 6.341], [1.736, 8.746, 9.17], [0.929, 5.877, 7.565], [10.278, 2.436, 5.538], [3.354, 10.354, 11.044], [7.044, 1.832, 6.893], [1.1, 4.274, 14.063], [3.035, 3.08, 20.97], [7.093, 8.825, 16.557], [1.786, 6.572, 22.557], [5.89, 4.826, 22.98], [3.676, 2.927, 17.387], [3.366, 9.987, 18.703], [0.64, 4.822, 22.983], [1.787, 3.074, 22.557], [1.702, 0.735, 18.303], [8.285, 3.073, 20.971], [7.279, 4.618, 18.376], [4.419, 1.189, 19.358], [9.698, 8.322, 21.452], [7.037, 3.074, 22.557], [9.636, 4.829, 19.312], [2.144, 1.852, 16.588], [0.642, 8.322, 22.977], [4.449, 8.326, 21.452], [5.564, 10.076, 21.167], [6.178, 2.823, 16.647], [3.271, 4.913, 17.373], [1.44, 3.776, 16.934], [0.642, 1.324, 22.98], [8.284, 6.577, 20.97], [3.869, 0.386, 16.802], [0.255, 1.566, 15.85], [0.093, 9.992, 18.314], [3.083, 4.828, 22.929], [6.852, 4.729, 16.33], [0.312, 6.57, 21.167], [2.863, 0.71, 12.336], [4.038, 8.226, 19.43], [9.246, 8.444, 19.327], [7.562, 10.471, 19.103], [8.562, 10.112, 17.387], [0.314, 3.074, 21.166], [3.033, 10.073, 20.969], [7.27, 6.996, 17.317], [9.699, 4.822, 21.454], [2.65, 6.145, 15.841], [5.061, 5.303, 16.504], [2.262, 5.844, 13.9], [8.615, 2.956, 16.755], [8.334, 1.328, 22.928], [1.785, 10.072, 22.554], [1.531, 7.545, 16.86], [0.476, 6.98, 15.034], [1.552, 8.704, 18.776], [9.699, 1.325, 21.453], [5.891, 1.324, 22.982], [7.035, 6.575, 22.556], [5.238, 2.887, 18.586], [3.084, 8.324, 22.927], [8.584, 6.523, 18.79], [3.083, 1.326, 22.922], [4.426, 4.626, 19.207], [8.331, 4.825, 22.925], [4.449, 4.826, 21.453], [7.023, 1.853, 18.974], [8.334, 8.325, 22.929], [8.283, 10.076, 20.971], [8.666, 3.116, 18.798], [5.563, 3.075, 21.168], [3.034, 6.575, 20.97], [5.892, 8.327, 22.98], [2.781, 1.982, 14.675], [0.31, 10.073, 21.167], [9.6, 0.356, 13.038], [4.451, 1.324, 21.451], [7.037, 10.075, 22.558], [5.563, 6.576, 21.166], [10.278, 3.734, 15.657], [6.498, 0.638, 13.97], [7.409, 2.026, 16.149], [9.516, 1.188, 19.272], [0.345, 3.364, 13.08], [2.878, 7.159, 19.487], [5.009, 3.435, 13.051], [1.915, 7.446, 12.684], [5.552, 9.168, 15.358], [6.175, 8.599, 12.062], [3.293, 9.871, 14.454], [9.978, 6.863, 17.298], [3.339, 8.526, 16.825], [8.682, 8.31, 15.316], [2.236, 6.311, 18.378], [7.494, 0.812, 15.174], [9.629, 10.492, 15.071], [6.14, 9.518, 18.19]]}, "structure_after_r2SCAN": {"cell_angstrom": [10.5, 10.5, 28.0], "elements": "Si O Si O Si O Si Si O O O Si O Si O O O Si O O O O Si O Si O O O O Si O O O O O O Si Si Si Si Si O O O O O Si O O O O O O O O O Si O O O Si Si O O O Si O Si O O Si Si O O Hf Hf O O Hf O Hf O O O O Hf Hf O Hf O Hf O O Hf O O O O O Hf O Hf O O O O Hf O O O O Hf O O Hf O O Hf Hf O O Hf O Hf Hf O Hf O O O Hf O O O Hf O O O O O O Hf Hf O In Be Be O Be Be In O O In O O O O O O In O", "tags": "010100001111110111111101100110010010111010000111100000100001010011010010121221122121122112221112211121211111221211112211122212121221221222121222111111111111111111", "positions_angstrom": [[3.743, 9.258, 7.115], [2.663, 3.282, 9.88], [0.996, 9.025, 6.273], [5.029, 3.237, 11.071], [5.669, 6.847, 7.281], [3.729, 0.395, 7.328], [1.188, 6.043, 5.954], [9.689, 3.949, 5.722], [8.949, 5.764, 15.49], [4.107, 5.211, 13.444], [7.918, 2.33, 12.082], [8.606, 0.335, 8.85], [1.093, 7.506, 9.949], [1.413, 3.95, 10.651], [6.398, 7.084, 8.706], [8.187, 4.995, 11.888], [5.228, 1.363, 13.639], [8.167, 3.707, 12.899], [0.212, 4.428, 9.665], [8.36, 9.114, 8.593], [9.534, 3.488, 13.71], [0.812, 2.984, 11.748], [3.985, 4.706, 6.075], [7.417, 7.275, 13.045], [4.277, 9.908, 15.758], [5.349, 4.508, 5.149], [6.988, 3.467, 6.983], [8.753, 0.41, 10.463], [0.757, 9.679, 16.395], [10.188, 5.199, 8.388], [9.614, 4.097, 7.35], [4.453, 9.184, 11.445], [8.946, 6.193, 8.672], [3.477, 3.138, 6.314], [1.778, 5.392, 11.384], [4.702, 2.614, 8.395], [3.605, 1.018, 13.696], [8.417, 6.606, 11.953], [4.146, 2.559, 9.926], [4.295, 1.884, 7.011], [8.49, 0.785, 12.043], [2.595, 9.152, 5.965], [4.532, 5.652, 7.325], [8.241, 4.316, 5.017], [0.747, 9.041, 7.884], [4.114, 0.935, 10.08], [1.081, 6.884, 11.445], [7.868, 7.536, 10.662], [10.02, 6.821, 11.963], [8.18, 1.117, 5.979], [0.695, 7.567, 5.606], [9.844, 1.242, 7.988], [0.072, 10.287, 5.785], [0.232, 5.026, 5.136], [2.009, 9.869, 10.321], [2.716, 5.594, 5.55], [6.854, 4.629, 5.832], [5.634, 1.477, 6.198], [7.288, 1.22, 8.39], [7.199, 10.41, 12.669], [9.772, 1.103, 6.337], [9.737, 7.199, 15.639], [5.046, 8.304, 6.778], [3.22, 8.6, 8.508], [6.968, 3.968, 14.001], [7.981, 7.518, 9.016], [6.85, 6.189, 6.341], [1.742, 8.768, 9.167], [0.929, 5.877, 7.565], [10.278, 2.436, 5.538], [3.402, 10.363, 11.03], [7.044, 1.832, 6.893], [1.226, 4.514, 13.99], [3.282, 3.437, 20.882], [7.357, 9.268, 16.417], [2.034, 6.929, 22.468], [6.137, 5.184, 22.892], [3.942, 3.267, 17.287], [3.672, 10.346, 18.607], [0.887, 5.18, 22.895], [2.034, 3.431, 22.468], [1.989, 1.066, 18.166], [8.532, 3.431, 20.882], [7.458, 4.828, 18.195], [4.677, 1.546, 19.27], [9.945, 8.679, 21.364], [7.284, 3.432, 22.469], [9.819, 5.17, 19.224], [2.427, 2.192, 16.462], [0.889, 8.68, 22.889], [4.696, 8.683, 21.364], [5.811, 10.433, 21.079], [6.398, 2.962, 16.535], [3.545, 5.249, 17.303], [1.699, 4.1, 16.804], [0.889, 1.682, 22.891], [8.531, 6.934, 20.882], [4.13, 0.744, 16.672], [0.541, 1.841, 15.717], [0.38, 10.329, 18.258], [3.33, 5.185, 22.84], [7.072, 4.834, 16.127], [0.56, 6.928, 21.079], [2.918, 0.781, 12.284], [4.308, 8.582, 19.347], [9.533, 8.798, 19.262], [7.805, 10.794, 19.017], [8.844, 10.425, 17.341], [0.562, 3.432, 21.078], [3.28, 10.431, 20.881], [7.529, 7.516, 17.347], [9.946, 5.18, 21.365], [2.951, 6.494, 15.752], [5.35, 5.534, 16.406], [2.434, 6.054, 13.861], [8.83, 3.136, 16.66], [8.581, 1.685, 22.84], [2.033, 10.43, 22.466], [1.805, 7.862, 16.783], [0.711, 7.214, 14.999], [1.837, 9.027, 18.725], [9.946, 1.682, 21.364], [6.138, 1.682, 22.894], [7.282, 6.932, 22.467], [5.514, 3.232, 18.489], [3.331, 8.682, 22.839], [8.823, 6.92, 18.705], [3.33, 1.683, 22.834], [4.683, 4.968, 19.11], [8.578, 5.183, 22.837], [4.696, 5.183, 21.365], [7.274, 2.168, 18.937], [8.581, 8.682, 22.84], [8.53, 10.433, 20.883], [8.889, 3.447, 18.716], [5.81, 3.432, 21.08], [3.281, 6.932, 20.882], [6.139, 8.684, 22.891], [3.047, 2.291, 14.495], [0.558, 10.431, 21.078], [9.747, 0.46, 12.97], [4.698, 1.682, 21.363], [7.284, 10.432, 22.469], [5.81, 6.934, 21.077], [10.469, 3.985, 15.607], [6.54, 0.518, 14.073], [7.64, 2.151, 16.088], [9.777, 1.522, 19.187], [0.458, 3.558, 13.055], [3.083, 7.57, 19.403], [5.057, 3.506, 13.081], [1.995, 7.553, 12.568], [5.771, 9.597, 15.13], [6.272, 8.647, 12.053], [3.338, 10.104, 14.466], [10.238, 7.182, 17.246], [3.652, 8.854, 16.789], [8.926, 8.569, 15.239], [2.504, 6.657, 18.296], [7.682, 0.871, 15.189], [9.948, 10.711, 14.98], [6.339, 9.994, 18.004]]}, "run_times": ["melt and quench of 2 cells with the learned potential PET-MAD, 64 runs (162 atoms): 2,107 to 5,176 s each on 4 vCPUs (AMD EPYC, Intel Xeon).", "r²SCAN relaxation, 128 runs (162 atoms): 114 to 849 s each on 16 vCPUs (AMD EPYC, Intel Xeon).", "HSE06 single point, 4 runs (162 atoms): 663 to 802 s each on 16 vCPUs (Intel Xeon)."]}